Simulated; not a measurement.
{"formula": "Sr2P2S6", "space_group": "P2_1/c", "property": "point defect", "of": {"defect": "interstitial H"}, "method": {"name": "r²SCAN supercell at one k-point, searched from several starting structures in PBEsol, corrected for its size, and set against HSE06's band edges", "program": "VASP 6.6.1, with our DFT code for the band edges and the permittivity, and pydefect 0.10.1 for the correction", "known_error": "This sort of defect wasn't checked systematically, but donors' levels deeper than 0.1 eV were 0.4 eV from measured ones on average, and anion vacancies' 0.6 eV; formation energies were 0.5 eV off for Schottky and Frenkel pairs, nearly all in halides, and a like calculation of neutral oxygen vacancies was 0.8 eV off."}, "notes": ["Charges from +1 to −1 were calculated, in a supercell of 60 atoms whose images lie 10.2 Å apart. There, at one mean-value k-point, away from Γ, VASP relaxed 13 defect structures with PBEsol, and then, with r²SCAN, the best at each charge that the defect held. A relaxation stops, often at its first step in the second functional, once it is predicted to gain under 4 meV more in the first or 8 meV in the second, and that gain is counted. One that runs out of steps may have up to 50 meV left. The size correction (after Kumagai and Oba) uses a static permittivity of 7.9 to 8.9 by axis.", "Only its likeliest places were calculated, so a lower one may have been missed. Only the nearest neighbours are listed, so longer bonds may be left out. HSE06 often makes so wide a gap too narrow, by a few tenths of an eV or, in the widest, by over 2 eV, so levels may lie further from one edge or both than is given, and one just inside the true gap may be missed. The edges' error also passes into the formation energies of charged states, and of those with a shallow or localised carrier.", "The remaining notes are on the crystal's structure and ground state.", "The gap in r²SCAN is typically 20 to 30% too narrow, by our tests."], "structure": {"cell": {"a": 6.717, "b": 7.632, "c": 11.436, "beta": 124.27}, "sites": [["Sr", "4e", 0.2092, 0.1132, 0.2493], ["P", "4e", 0.1285, 0.6071, 0.0655], ["S", "4e", 0.0894, 0.2025, 0.9415], ["S", "4e", 0.2794, 0.688, 0.9633], ["S", "4e", 0.3602, 0.5037, 0.2589]], "relaxed_in": "r²SCAN", "starting_structure": "a calculated one from the Materials Project"}, "values": {"host_band_gap_eV": 4.27, "stable_charges": [1, -1], "transition_levels": [{"charges": "+1/-1", "above_valence_band_eV": 2.34, "below_conduction_band_eV": 1.93}], "formation_energy_with_fermi_level_at_valence_band_top_eV": {"+1": -0.33, "0": 2.29, "-1": 4.34}, "formation_energy_with_fermi_level_in_mid_gap_eV": 1.8, "growth_for_these_energies": {"favours_the_defect": "most", "chemical_potentials_from_elements_at_0_K_eV": {"H": -0.71}, "in_equilibrium_with": ["H₂ gas at 1000 K and 1 bar"]}, "capture_of_a_carrier": {"charge_before": 0, "captures": "electron", "zero_phonon_line_eV": 2.22, "relaxation_energy_eV": 1.53, "mean_phonon_energy_meV": null, "huang_rhys_factor": null, "classical_barrier_to_nonradiative_capture_eV": null, "emission_peak_if_radiative_eV": 0.69, "emission_width_at_300_K_eV": 0.69}}, "ground_state": {"method": "r²SCAN", "program": "our DFT code", "energy_above_hull_meV_per_atom": 0, "magnetic_order": "none"}, "notes_on_the_results": {"notes": ["Aligned by the mean electrostatic potential, HSE06's valence-band top lies 0.44 eV below r²SCAN's, and its conduction-band bottom 0.26 eV above r²SCAN's, whose gap is 3.57 eV with the supercell's settings. Unless it is said below, a deep level stays put while those edges move, so its depth changes by that edge's shift.", "The level (+1/−1) takes more than one electron at once (negative U), and there the charge 0 lies 0.29 eV higher.", "At a charge of +1, it has 1 S at 1.35 Å. At a charge of −1, it has 1 S at 1.34 Å, and 2 S atoms have moved 0.6 to 0.7 Å off their sites.", "At a charge of 0 the defect can capture an electron from the conduction-band bottom, which frees 2.22 eV. The atoms then rearrange, by 11.3 amu^½ Å in mass-weighted distance, and give 1.53 eV to phonons, so the emission peaks at 0.69 eV. Of that relaxation, 0.19 eV is the correction for the cell's size, mostly for the ions' polarisation beyond it. The motion and its forces are only those within the cell. An atom moves by 1.5 Å or more, so that distance is too long if a like site lies nearer. By the forces that set off that motion, the phonons' mean energy is 25 meV, and so the Huang–Rhys factor is 60. That makes the band 0.46 eV wide at half its height in the cold, and 0.69 eV at 300 K. The two states' parabolas cross 0.08 eV up, which is the classical barrier to capture without light. Any error in HSE06's gap passes into these energies. This capture is at the level (0/−1), 2.05 eV above the valence-band top and 2.22 eV below the conduction-band bottom. That isn't among the levels above, since the state at a charge of 0 misses being stable by 0.29 eV where it comes nearest. In that state, with one unpaired electron and 87% of the atoms' spin on two S and one P, it has 1 S at 1.34 Å, and one S atom has moved 0.7 Å off its site. One pair of parabolas doesn't describe so long a move, so the phonons' energy, the Huang–Rhys factor and the barrier can't be trusted. The electron is taken from its band's edge, though by this method it first traps itself in this crystal, by 0.61 eV, which would lower the zero-phonon line by as much. In our tests in GaN, this method's emission peaks were 0.15 to 0.9 eV too low.", "H is bonded at −1 as it is at +1, so it isn't a hydride there, and the two electrons are on the host.", "H₂ is taken as no richer than at 1000 K and 1 bar, and all else is at 0 K. Steam and hydrogen's other gaseous compounds are counted only as solids at 0 K, so in a crystal that hydrogen reduces easily the true formation energy is higher. With the Fermi level less than 0.33 eV above the valence-band top its energy is below zero, so it would form until it had pushed the Fermi level back."]}, "run_times": {"this_property": ["Our DFT code, r²SCAN single point (20 atoms, 24 k-points): 18 s on 4 vCPUs (Intel Xeon Platinum 8259CL).", "Our DFT code, HSE06 single point with band energies (20 atoms, 12 k-points, bands at 1 k-point): 78 s on 16 vCPUs (AMD EPYC).", "Our DFT code, r²SCAN single point with band energies (20 atoms, 36 k-points, bands at 4 k-points): 17 s on 4 vCPUs (AMD EPYC).", "Our DFT code, r²SCAN DFPT Γ-point phonons, permittivity and Born charges with their ground state (20 atoms, 24 k-points, further k-points of its own for the field's response): 48 s on 16 vCPUs (AMD EPYC).", "pydefect, finite-size charge corrections, 15 runs: 2 to 3 s each on 4 vCPUs (AMD EPYC), summing to 40 s.", "Its runs, timed or not, include those on the perfect crystal, and any on an element, but not those behind its hull of competing phases."]}}